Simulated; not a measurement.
{"formula": "FeNi3", "space_group": "Pm-3m", "property": "relaxed structure and ground state", "method": {"name": "PBE0", "program": "dft", "in_general": "The crystal is relaxed with density functional theory in a plane-wave PAW code, using PBE0, a hybrid functional with a quarter of exact exchange, with spin. DFT starts from a learned potential's guess (PET-MAD or PET-OMat) where that lies near the starting structure, and from the starting structure too where the guess goes far. A few collinear magnetic orders are tried wherever a moment survives, and the relaxation keeps the starting symmetry unless such an order lowers it. All this is at 0 K, for perfectly ordered crystals, without zero-point energy, spin–orbit coupling, a Hubbard U or long-range dispersion forces. Here r²SCAN relaxes each crystal first and searches its magnetic orders. PBE0 then relaxes it again on a coarser k-mesh, and its energy is corrected to the usual mesh by the change that r²SCAN shows between the two. In HSE06, where we tested it, that leaves an error of about 2 meV per atom in an insulator, and up to 20 in a metal. Where both functionals give a crystal no moments and a gap of over 0.15 eV, and r²SCAN shows that the coarser mesh displaces its structure, that is corrected in the same way.", "caveats": ["Elemental Ni's magnetic order and energy are in doubt, since its d orbitals have several states. In our tests in HSE06, a ferromagnet of lower symmetry lay 0.05 eV per atom below the cubic one that was compared.", "In a magnetic alloy or element, PBE0 has several states of the d orbitals, and one of lower symmetry may lie below this one. In our tests in HSE06 one did in four of eight such metals, by 0.04 to 0.21 eV per atom. Opposed spins can themselves lower the symmetry and reach such a state, so the difference between the two orders may be off by as much."]}, "notes": ["In a magnetic alloy or element, PBE0 has several states of the d orbitals, and one of lower symmetry may lie below this one. In our tests in HSE06 one did in four of eight such metals, by 0.04 to 0.21 eV per atom. Opposed spins can themselves lower the symmetry and reach such a state, so the difference between the two orders may be off by as much.", "PBE0 began from r²SCAN's result, and ran on a coarser k-mesh. Its energy is corrected to the usual mesh by the change that r²SCAN shows between the two, which in a metal leaves it uncertain by 5 to 20 meV per atom.", "Elemental Ni's magnetic order and energy are in doubt, since its d orbitals have several states. In our tests in HSE06, a ferromagnet of lower symmetry lay 0.05 eV per atom below the cubic one that was compared."], "structure": {"cell": {"a": 3.556}, "sites": [["Fe", "1a", 0, 0, 0], ["Ni", "3c", 0, 0.5, 0.5]], "relaxed_in": "PBE0", "starting_structure": "a measured one from the Crystallography Open Database", "before_relaxation": {"space_group": "Pm-3m", "cell": {"a": 3.545}, "sites": [["Fe", "1a", 0, 0, 0], ["Ni", "3c", 0, 0.5, 0.5]]}}, "values": {"volume_Å3_per_atom": 11.25, "density_g_per_cm3": 8.56, "formation_energy_eV_per_atom": -0.254, "band_gap_eV": 0.0, "magnetic_order": "ferromagnetic", "net_spin_moment_μB_per_formula_unit": 6.09, "largest_atomic_spin_moment_μB": 3.56}, "measured": ["Measured at an unlisted temperature: a = 3.545 Å (Ahmed and Bevan, Mineralogical Magazine, 1981; COD 9013941). The relaxed volume is 0.9% larger."], "notes_on_the_results": {"notes": ["Relaxed FeNi₃: space group Pm-3m, 4 atoms in the primitive cell, 11.25 Å³ per atom, 8.56 g/cm³", "Neighbours: Fe has 12 Ni at 2.51 Å [cuboctahedron]. Ni has 4 Fe at 2.51 Å and 8 Ni at 2.51 Å [cuboctahedron]. The shortest Fe–Fe distance is 3.56 Å.", "Formation energy: −0.254 eV per atom, from ferromagnetic bcc Fe (space group Im-3m) and fcc Ni (space group Fm-3m, antiferromagnetic in the lowest state that our search found in PBE0, unlike the real metal).", "Magnetism: ferromagnetic, with a net moment of 6.09 μB per formula unit (μ₀M = 1.578 T). The moments within atomic spheres, whose radii are about 0.4 of each atom's shortest bond and so grow with it, are Fe 3.56, Ni 1.01 μB. r²SCAN searched the magnetic orders from seven collinear starts, and its best with opposed spins was then relaxed in PBE0 too. In PBE0 that lies 206 meV per Fe or Ni atom above parallel spins, give or take 20 on these k-meshes. In r²SCAN itself, the best order with opposed spins lies 111 meV per Fe or Ni atom above parallel spins.", "r²SCAN had relaxed the crystal to 10.85 Å³ per atom.", "Band gap (PBE0): none, so it is a metal."]}, "run_times": {"this_calculation": ["r²SCAN single point, 15 runs: from 4 s (4 atoms, 256 k-points, spin-polarised) to 72 s (16 atoms, 256 k-points, spin-polarised, light settings) on 4 vCPUs, summing to 5.8 min.", "r²SCAN relaxation (4 atoms, 864 k-points, spin-polarised, 4 steps): 40 s on 4 vCPUs (Intel Xeon).", "r²SCAN relaxation, 3 runs (spin-polarised): from 34 s to 50 s (both of those: 8 atoms, 432 k-points, 5 steps) on 16 vCPUs (Intel Xeon), summing to 2.0 min.", "PBE0 single point, 2 runs (4 atoms, 864 k-points, spin-polarised): 2.1 to 2.5 min each on 16 vCPUs.", "PBE0 single point, 2 runs (8 atoms, 432 k-points, spin-polarised): 19 min each on 32 vCPUs.", "PBE0 relaxation (4 atoms, 864 k-points, spin-polarised, 5 steps): 4.2 min on 16 vCPUs (AMD EPYC).", "PBE0 relaxation (8 atoms, 432 k-points, spin-polarised, 5 steps): 20 min on 32 vCPUs (Intel Xeon).", "Together these used 34 vCPU-hours."]}}